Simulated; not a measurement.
{"material": "amorphous Mo₅₈N₃₃Ti₉", "nominal_atomic_percent": {"Mo": 58.0, "N": 33.0, "Ti": 9.0}, "how_its_cells_were_made": "The learned potential PET-MAD-S 1.6 cooled 6 melts of about 100 atoms (starting temperature 3100 to 3500 K) at 68 to 77 K/ps, with its pressure corrected to DFT's, to 45% of their starting temperature, and then to 300 K in a few ps. VASP, in r²SCAN at one k-point, without spin, then relaxed each glass's atoms and volume at 0 K. Springs keep nitrogen atoms from pairing while a cell is hot, so a real melt might lose that nitrogen as gas. So fast a quench leaves more disorder than a real glass has, and the composition may really crystallise or unmix.", "cell": "Number 3 of 6. One cell's values scatter about the glass's.", "atoms_in_the_cell": {"Mo": 57, "N": 32, "Ti": 9}, "structure": {"method": "A learned potential's quench, relaxed in r²SCAN by VASP.", "cubic_cell_side_angstrom": 10.776, "positions_angstrom": {"Mo": [[4.6, 2.96, 7.75], [6.07, 7.14, 7.75], [7.73, 9.44, 7.0], [5.82, 0.56, 2.8], [8.78, 10.77, 9.5], [8.43, 3.28, 6.22], [0.52, 4.44, 6.48], [5.34, 3.13, 10.37], [8.27, 7.85, 9.3], [5.82, 3.42, 3.81], [10.73, 2.49, 4.79], [3.43, 0.3, 4.23], [9.84, 5.83, 4.53], [5.48, 9.64, 5.43], [3.28, 8.17, 5.84], [4.42, 5.96, 4.02], [6.64, 0.88, 0.09], [8.37, 6.2, 0.57], [6.97, 7.25, 5.1], [3.98, 0.42, 7.38], [10.44, 9.49, 8.06], [1.53, 6.68, 9.91], [1.03, 6.92, 7.09], [7.31, 5.72, 3.05], [3.56, 5.66, 6.73], [1.23, 7.76, 3.88], [3.16, 1.88, 10.16], [2.94, 2.79, 5.45], [9.72, 3.96, 2.82], [8.28, 1.83, 3.84], [1.75, 4.91, 3.6], [9.84, 8.49, 5.51], [7.68, 9.85, 4.09], [1.43, 2.19, 2.66], [6.88, 5.04, 9.18], [1.69, 1.97, 7.86], [4.2, 5.51, 9.51], [9.97, 2.4, 8.38], [10.02, 5.36, 9.28], [8.75, 6.14, 7.06], [6.23, 1.42, 5.7], [4.0, 2.76, 2.2], [10.32, 3.49, 0.27], [1.92, 4.51, 8.7], [6.97, 1.48, 8.21], [6.24, 4.73, 6.08], [6.11, 9.66, 9.1], [7.46, 3.52, 1.04], [3.59, 7.99, 8.42], [9.27, 0.59, 6.21], [5.68, 7.4, 10.69], [5.25, 8.43, 2.59], [2.95, 6.84, 1.47], [9.09, 0.72, 1.47], [7.42, 9.17, 1.09], [0.24, 6.18, 1.47], [5.38, 5.24, 1.38]], "N": [[4.99, 7.83, 4.6], [9.64, 1.71, 10.31], [2.55, 0.04, 0.16], [1.12, 8.09, 1.75], [1.48, 8.25, 8.56], [0.81, 4.08, 1.86], [0.51, 0.51, 1.89], [9.32, 9.58, 2.02], [5.02, 3.04, 5.66], [9.59, 4.24, 7.56], [8.49, 4.38, 10.31], [7.26, 8.08, 3.01], [1.72, 1.42, 4.59], [1.22, 8.52, 5.86], [4.78, 1.51, 0.84], [4.12, 10.17, 2.51], [0.96, 5.98, 5.09], [4.09, 8.28, 0.84], [10.17, 7.05, 10.37], [5.22, 5.17, 7.8], [6.02, 10.66, 7.15], [0.19, 0.69, 7.36], [7.69, 3.73, 3.1], [0.16, 10.18, 9.88], [1.42, 2.91, 9.94], [8.0, 5.34, 5.29], [1.69, 9.82, 3.85], [7.33, 1.63, 1.83], [9.23, 8.04, 7.5], [3.2, 4.71, 5.02], [3.51, 4.99, 2.33], [4.1, 9.85, 9.02]], "Ti": [[1.35, 10.57, 5.9], [10.28, 8.84, 0.37], [9.25, 7.83, 2.91], [10.51, 10.46, 3.54], [2.42, 4.27, 0.65], [2.1, 9.9, 1.93], [0.76, 1.07, 0.03], [2.1, 10.11, 9.12], [4.42, 10.16, 0.4]]}}, "density": {"method": "The volume that VASP's r²SCAN gave after the learned potential's quench.", "known_error": "Against 31 measured amorphous metals it was 3% high on average, and its root-mean-square error in a change was 9%.", "g_per_cm3": 8.42}, "resistivity": {"method": "Calculated by the Kubo–Greenwood formula, in r²SCAN without spin, by our plane-wave PAW DFT code, at 500 eV on a shifted 3×3×3 mesh. The formula's delta function is broadened to a half-width of 0.1 eV at 1/e of its height. The conductivity is averaged over the axes. The structure is VASP's relaxed one, with no thermal motion, so the temperature enters only by the Fermi function. Spin–orbit coupling, localisation beyond the cell, and a real sample's impurities, voids and surfaces are left out.", "known_error": "It narrowly missed our bar on 93 measured amorphous metals with under 40% of Mn, Fe and Co. It was about 10% low on average, and the root-mean-square error of the logarithm was 26% (32% among films), against 53% for one constant. By a split made afterwards, the 71 that are based on transition metals give 21% against 28%, with 83% of clearly different pairs in the right order, where our bar is 85%. All ten that measure over 300 µΩ cm came out at 0.4 to 0.7 of that. Only one of the 93 held nitrogen, and none was a boride or phosphide of an early transition metal.", "cautions": ["Some of these results are doubtful; see the notes after them."], "at_300_k_microohm_cm": 194.0, "at_other_broadenings_microohm_cm": {"0.05 eV": 238.0, "0.2 eV": 182.0, "0.4 eV": 169.0}, "notes_on_the_results": {"cautions": ["In this cell, the program found no broadening at which the conductivity is level at 300 K.", "Halving or doubling the broadening changes it by over a fifth, so it isn't converged.", "Among the checked alloys that were calculated at 100 to 200 µΩ cm, one constant did as well as this method (22%), so a small difference from another such alloy may not be real."]}}, "density_of_states": {"method": "Our sums over the same levels, in r²SCAN without spin, by our plane-wave PAW DFT code, each broadened by exp(−x²/s²) with s = 0.15 eV, and counting both spins.", "known_error": "It wasn't checked against measurements. A measured Sommerfeld coefficient is larger than the bare one, by the electrons' coupling to vibrations and spins.", "at_the_fermi_level_per_ev_and_atom": 0.5}, "run_times": ["r²SCAN ground state and Kubo–Greenwood sums in our DFT code (98 atoms): 206 s on 16 vCPUs (AMD EPYC)."]}